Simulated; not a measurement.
{"formula": "KFeF4", "space_group": "Pnma", "property": "band gap", "method": {"name": "HSE06, without phonons or spin–orbit coupling", "program": "dft", "known_error": "In our tests on 44 magnetic insulators of 3d metals, HSE06 missed the measured gap, mostly an edge of absorption, by 0.7 eV on average, and was usually too wide."}, "notes": ["Excitations within a partly filled d shell can absorb light far below this gap.", "Coordinates of k are in the reciprocal axes of the conventional cell.", "The remaining notes are on the crystal's structure and ground state.", "A measured crystal that otherwise matches it is reported with a distortion to a lower symmetry, which the calculated one lacks.", "r²SCAN+U can choose the wrong magnetic order, or give one to a crystal that really has none."], "structure": {"cell": {"a": 12.212, "b": 7.606, "c": 7.793}, "sites": [["K", "4c", 0.0138, 0.25, 0.1241], ["K", "4c", 0.0276, 0.25, 0.6253], ["Fe", "8d", 0.248, 0.5008, 0.3745], ["F", "4c", 0.2828, 0.25, 0.3379], ["F", "4c", 0.2887, 0.25, 0.9113], ["F", "8d", 0.0967, 0.0468, 0.3656], ["F", "8d", 0.1011, 0.0496, 0.8841], ["F", "8d", 0.2463, 0.0408, 0.6245]], "relaxed_in": "r²SCAN+U (U = 2.5 eV on Fe)", "starting_structure": "a measured one from the Crystallography Open Database"}, "values": {"band_gap_eV": 4.93, "gap_type": "direct", "valence_top_at": "zone-boundary point k = (0, 0.5, 0.5)", "conduction_bottom_at": "zone-boundary point k = (0, 0.5, 0.5)", "least_direct_gap_eV": 4.93, "sizes_of_the_largest_moments_within_atomic_spheres_μB": {"Fe": 4.07, "F": 0.11}}, "ground_state": {"method": "r²SCAN+U", "program": "dft", "energy_above_hull_meV_per_atom": 0, "band_gap_eV": 3.62, "magnetic_order": "antiferromagnetic"}, "notes_on_the_results": {"notes": ["The remaining notes are on the crystal's structure and ground state.", "The crystal's relaxation began in space group Pmn2_1 with 48 atoms in the primitive cell, and ended within 0.03 Å of the higher symmetry of space group Pnma."]}, "run_times": {"this_property": ["HSE06 single point with band energies (48 atoms, 8 k-points, bands at 4 k-points, spin-polarised): 2.1 min on 32 vCPUs (Intel Xeon)."]}}